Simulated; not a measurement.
{"formula": "Li2ScSbO", "space_group": "P4/mmm", "property": "orbital make-up of the electronic states", "method": {"name": "r²SCAN, with Löwdin's projections of the states", "program": "our DFT code", "known_error": "In our tests on 61 crystals, our DFT code and VASP agreed within 0.05 eV on a centre and 1 point on a share nine times in ten, but another choice of orbitals often changes a share by 10 to 60% of itself, and typically moves a centre by 0.1 eV, or by 0.3 for an early metal's d and 0.7 for a metal's p."}, "notes": ["Our DFT code projects the states on free atoms' orbitals, made orthogonal by Löwdin's method, and our own script averages over energy, so counts and shares are approximate.", "A shell's centre is the mean energy of the middle 80% of its filled states, over all its element's atoms, and its marks are the means around their 10% and 90% points. Its count includes its share of the bonds, so a formally empty shell has one too.", "What a shell has below the lowest energy that is counted, as in the 2s bands of N, O and F, is left out, so its count can be short.", "Energies are from the Fermi level, and states are counted down to −12 eV, or −17 for Sb 5s. A shell may have gaps between its marks, so its centre is a mean and needn't be a level. Weight in a distant band can pull a mark far out, and the centre too.", "Densities of states are of both spins, and are converged to about 5%, except beside narrow peaks and in dips. Those at the Fermi level are averaged over about 0.1 eV, so beside a steep edge they take in its tail.", "The rest of the states lies in shells that aren't named, such as most elements' outer s, or in no orbital, as between the atoms. Most metals' empty p shells aren't projected on, so their neighbours' counts and shares take in part of that weight.", "The d shell of Sc is wide enough to take in part of the neighbours' states, so its weight in the filled states and at the Fermi level can be too high.", "These states are calculated without spin–orbit coupling, which would split Sb 5p."], "values": {"filled_shells": {"Sc 3d": {"electrons_per_atom": 1.7, "centre_eV": -3.17, "lower_mark_eV": -6.3, "upper_mark_eV": -1.1}, "Sb 5s": {"electrons_per_atom": 1.6, "centre_eV": -9.41, "lower_mark_eV": -9.9, "upper_mark_eV": -7.6}, "Sb 5p": {"electrons_per_atom": 4.3, "centre_eV": -2.34, "lower_mark_eV": -4.5, "upper_mark_eV": -1.0}, "O 2p": {"electrons_per_atom": 5.2, "centre_eV": -4.56, "lower_mark_eV": -5.3, "upper_mark_eV": -2.9}}, "states_at_the_fermi_level_per_eV_per_atom": 0.021, "mean_states_per_eV_per_atom_in_ranges_from_the_fermi_level": {"−1.5 to 0 eV": 0.21, "−0.3 to 0 eV": 0.019, "0 to 0.3 eV": 0.027, "0 to 1.5 eV": 0.12}, "shares_at_the_fermi_level_percent": {"Sb 5p": 50, "Sc 3d": 43, "O 2p": 1, "the rest": 6}, "states_at_the_fermi_level_per_eV_per_atom_of_its_element": {"Sc 3d": 0.044, "Sb 5s": 0.0, "Sb 5p": 0.051, "O 2p": 0.001}}, "structure": {"cell": {"a": 4.193, "c": 4.246}, "sites": [["Li", "2e", 0, 0.5, 0.5], ["Sc", "1a", 0, 0, 0], ["Sb", "1c", 0.5, 0.5, 0], ["O", "1b", 0, 0, 0.5]], "relaxed_in": "r²SCAN", "starting_structure": "a calculated one from the Alexandria database"}, "ground_state": {"method": "r²SCAN", "program": "our DFT code", "energy_above_hull_meV_per_atom": 61, "magnetic_order": "none"}, "notes_on_the_results": {"notes": ["Within 1.5 eV of the Fermi level the density of states, per eV and atom and averaged over about 0.1 eV, is highest (0.41) at the lower end of that range. Within 1.5 eV of the Fermi level it is lowest (0.018) at −0.15 eV."]}, "run_times": {"this_property": ["Our DFT code, r²SCAN single point with density of states (5 atoms, 9×9×9 k-mesh, 16×16×16 k-mesh for the density of states): 33 s on 4 vCPUs (Intel Xeon)."]}}